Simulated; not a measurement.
{"formula": "Na2CrO4", "space_group": "Cmcm", "property": "phonon spectrum", "method": {"name": "harmonic phonons by finite displacements in r²SCAN", "program": "The DFT code for the forces and phonopy 4.13 for the interpolation, with our own scripts for the force constants and sums", "known_error": "In our tests of r²SCAN on insulators without moments, the highest optical frequency at Γ, without any longitudinal shift, was typically 1.3% from the measured one (91 crystals) and the entropy at 298 K 1.2% (62), with nine in ten within about 6 and 4%, but one soft polar mode was 30% too low."}, "notes": ["The force constants are from frozen waves at 6 distinct wavevectors, on a superlattice that is at least 10 Å across.", "The LO–TO splitting is from Born charges and ε∞ found by perturbation theory with r²SCAN.", "The optical frequencies at Γ are without the shift of the longitudinal modes.", "The sums over the modes are given whether or not the crystal survives to each temperature, and leave out anharmonicity and thermal expansion.", "An instability between the calculated wavevectors could be missed, as could a weak one to a uniform strain.", "The Debye temperature is that of a Debye spectrum with the same mean frequency, and can lie far from the usual one, which rests on the sound waves.", "Wavevectors q are in the reciprocal axes of the conventional cell. After ≡ comes the shortest equivalent one.", "The remaining notes are on the crystal's structure and ground state.", "In a chromate or an alkali metal's vanadate, the gap in r²SCAN can be too wide, as four were by 15 to 23% in our tests."], "caution": "Some of these results are doubtful; see the notes after them.", "structure": {"cell": {"a": 5.839, "b": 9.152, "c": 7.085}, "sites": [["Na", "4a", 0, 0, 0], ["Na", "4c", 0, 0.3139, 0.25], ["Cr", "4c", 0, 0.6458, 0.25], ["O", "8f", 0, 0.2506, 0.5629], ["O", "8g", 0.2297, 0.5405, 0.25]], "relaxed_in": "r²SCAN", "starting_structure": "a measured one from the Crystallography Open Database"}, "values": {"has_imaginary_modes": null, "highest_frequency_cm-1": 1012, "optical_frequencies_at_gamma_cm-1": [31, 55, 60, 106, 108, 114, 116, 116, 126, 156, 169, 172, 173, 175, 190, 197, 223, 227, 234, 268, 279, 357, 363, 377, 387, 388, 404, 407, 412, 430, 432, 890, 901, 904, 904, 935, 946, 957, 980], "highest_longitudinal_frequency_at_gamma_cm-1": 1012, "frequencies_at_zone_boundary_cm-1": {"q = (1, 0, 0) ≡ (0, 1, 0)": [27, 39, 61, 73, 83, 85, 91, 97, 100, 116, 118, 122, 145, 147, 176, 177, 187, 190, 191, 218, 244, 254, 268, 273, 349, 376, 378, 379, 392, 393, 407, 419, 429, 439, 898, 912, 912, 915, 942, 970, 976, 992], "q = (1, 0, 1/2) ≡ (0, 1, 1/2)": [34, 34, 82, 82, 83, 83, 110, 110, 119, 119, 139, 139, 167, 167, 180, 180, 187, 187, 204, 204, 219, 219, 254, 254, 361, 361, 385, 385, 387, 387, 421, 421, 430, 430, 905, 905, 913, 913, 962, 962, 980, 980], "q = (0, 0, 1/2)": [40, 40, 66, 66, 71, 71, 110, 110, 114, 114, 142, 142, 161, 161, 187, 187, 196, 196, 213, 213, 219, 219, 253, 253, 357, 357, 382, 382, 398, 398, 413, 413, 436, 436, 897, 897, 902, 902, 947, 947, 1001, 1001], "q = (1/2, 1/2, 0)": [51, 56, 56, 79, 91, 91, 93, 104, 112, 122, 137, 138, 145, 160, 169, 176, 194, 195, 199, 222, 233, 240, 268, 275, 360, 368, 373, 374, 392, 400, 405, 419, 422, 434, 898, 900, 921, 930, 951, 956, 957, 988], "q = (1/2, 1/2, 1/2)": [62, 62, 87, 87, 103, 103, 115, 115, 133, 133, 145, 145, 154, 154, 173, 173, 196, 196, 212, 212, 223, 223, 243, 243, 366, 366, 376, 376, 395, 395, 414, 414, 428, 428, 899, 899, 926, 926, 947, 947, 981, 981]}, "dispersion_cm-1": {"(ζ, 0, 0)": {"ζ = 0": [0, 0, 0, 55, 60, 74, 106, 114, 115, 116, 117, 126, 156, 169, 172, 173, 175, 197, 223, 227, 234, 250, 268, 279, 357, 363, 377, 388, 389, 404, 407, 412, 430, 432, 890, 901, 904, 935, 946, 957, 973, 980], "ζ = 1/2*": [41, 54, 61, 79, 93, 94, 100, 107, 118, 119, 128, 134, 148, 153, 174, 183, 191, 194, 207, 223, 232, 235, 270, 273, 360, 369, 372, 378, 391, 396, 405, 419, 420, 435, 898, 904, 920, 934, 953, 953, 960, 979], "ζ = 1": [27, 39, 61, 73, 83, 85, 91, 97, 100, 116, 118, 122, 145, 147, 176, 177, 187, 190, 191, 218, 244, 254, 268, 273, 349, 376, 378, 379, 392, 393, 407, 419, 429, 439, 898, 912, 912, 915, 942, 970, 976, 992]}, "(0, ζ, 0)": {"ζ = 0": [0, 0, 0, 31, 55, 60, 106, 108, 114, 115, 116, 126, 156, 169, 172, 175, 191, 197, 198, 225, 227, 268, 274, 279, 357, 363, 377, 387, 389, 404, 407, 412, 430, 438, 890, 904, 904, 913, 935, 946, 980, 1011], "ζ = 1/2": [22, 41, 51, 51, 63, 88, 99, 103, 104, 117, 125, 134, 134, 140, 160, 185, 191, 201, 202, 222, 232, 262, 267, 277, 351, 372, 382, 383, 387, 398, 405, 423, 423, 439, 894, 908, 910, 914, 939, 957, 975, 1005], "ζ = 1": [27, 39, 61, 73, 83, 85, 91, 97, 100, 116, 118, 122, 145, 147, 176, 177, 187, 190, 191, 218, 244, 254, 268, 273, 349, 376, 378, 379, 392, 393, 407, 419, 429, 439, 898, 912, 912, 915, 942, 970, 976, 992]}, "(0, 0, ζ)": {"ζ = 0": [0, 0, 0, 31, 55, 60, 106, 108, 114, 115, 116, 126, 156, 169, 172, 173, 175, 191, 203, 223, 234, 248, 279, 289, 357, 363, 377, 387, 389, 404, 410, 412, 430, 432, 890, 901, 904, 904, 946, 957, 980, 1012], "ζ = 1/4*": [29, 33, 40, 53, 67, 93, 96, 102, 108, 117, 127, 147, 152, 163, 170, 176, 179, 190, 208, 224, 232, 246, 266, 267, 357, 361, 379, 386, 391, 402, 411, 413, 433, 434, 892, 902, 902, 903, 946, 952, 988, 1009], "ζ = 1/2": [40, 40, 66, 66, 71, 71, 110, 110, 114, 114, 142, 142, 161, 161, 187, 187, 196, 196, 213, 213, 219, 219, 253, 253, 357, 357, 382, 382, 398, 398, 413, 413, 436, 436, 897, 897, 902, 902, 947, 947, 1001, 1001]}}, "density_of_states": {"bin_width_cm-1": 100, "percent_of_modes": [15, 28, 14, 14, 10, 0, 0, 0, 3, 16, 0]}, "mean_frequency_cm-1": 358, "mean_frequency_by_element_cm-1": {"Na": 174, "Cr": 449, "O": 428}, "debye_temperature_of_the_mean_frequency_K": 688, "widest_gap_cm-1": 450, "branch_groups": [{"branches": 24, "range_cm-1": [0, 289], "kinetic_energy_percent": {"Na": 49, "O": 39, "Cr": 12}}, {"branches": 10, "range_cm-1": [349, 440], "kinetic_energy_percent": {"O": 86, "Cr": 12}}, {"branches": 8, "range_cm-1": [890, 1012], "kinetic_energy_percent": {"O": 75, "Cr": 25}}], "zero_point_energy_meV_per_atom": 66.7, "vibrational_free_energy_meV_per_atom": {"50 K": 66, "100 K": 64, "200 K": 51, "298 K": 29, "600 K": -71, "1000 K": -259}, "vibrational_entropy_J_per_K_mol_atoms": {"50 K": 2.6, "100 K": 7.8, "200 K": 17.0, "298 K": 24.1, "600 K": 38.8, "1000 K": 50.8}, "isochoric_heat_capacity_J_per_K_mol_atoms": {"50 K": 4.9, "100 K": 10.4, "200 K": 16.2, "298 K": 19.1, "600 K": 22.8, "1000 K": 24.1}, "isochoric_specific_heat_at_298_K_J_per_g_K": 0.823, "mean_on_site_force_constant_N_per_m": {"Na": 48, "Cr": 1027, "O": 268}, "rms_displacement_along_one_axis_at_298_K_Å": null, "rms_displacement_along_one_axis_at_0_K_Å": null, "rms_displacement_by_axis_at_298_K_Å": null}, "measured": ["The measured heat capacity is 20.3 J/(K·mol of atoms), at 298.15 K, by adiabatic calorimetry (Ferrante et al., Bureau of Mines Report of Investigations 7691, 1972).", "The measured standard entropy is 25.23 J/(K·mol of atoms), at 298.15 K, by adiabatic calorimetry (Ferrante et al., Bureau of Mines Report of Investigations 7691, 1972).", "A measured heat capacity is at constant pressure, and so tends to lie above one at constant volume. It also includes any share of the spins and of the conduction electrons.", "A measured entropy includes any share of the spins and of the conduction electrons, and what expansion adds, which a value at a fixed volume leaves out.", "Measured: heat capacity 20.398 J/(K·mol of atoms) (298 K).", "Measured: heat capacity 142.13 J/(mol K), or 20.304 J/(K·mol of atoms) (298 K).", "Measured: heat capacity 142 J/(mol K) (powder, 298.15 K, adiabatic calorimetry).", "Measured: standard entropy 176.61 J/(mol K) (298 K).", "Measured: standard entropy 176.6 J/(mol K), or 25.23 J/(K·mol of atoms) (298.15 K, adiabatic calorimetry).", "Measured: standard entropy 180 J/(mol K) (rhombic, 298 K)."], "ground_state": {"method": "r²SCAN", "program": "dft", "energy_above_hull_meV_per_atom": 0, "magnetic_order": "none"}, "notes_on_the_results": {"notes": ["No mode is imaginary at the wavevectors that were calculated. Between them the interpolation dips to 24i cm⁻¹ in a few modes, which is probably its own error. Calculated directly at q = (0, 1/2, 0), where it gave 24i, the lowest mode is 22 cm⁻¹.", "The mode of 27 cm⁻¹ at the zone-boundary point q = (1, 0, 0) ≡ (0, 1, 0) is within the calculation's noise of zero, and so might be imaginary.", "The zone's boundary is listed only where a wave doubles the cell. The softest mode there has 62% of its kinetic energy on Na and 32% on O, and moves the atoms mostly along a. Na moves furthest.", "The displacements are unsettled and may be far off, and the sums at 50 to 200 K are less sure than the rest, since they rest on the longest waves, which the interpolation makes too soft.", "The dispersion's lines are in the reciprocal axes of the conventional cell, and run from Γ up to the wave that doubles the primitive cell. A point with * is interpolated, which is least sure for the lowest branches, and can make a real mode imaginary. At ζ = 0 the longitudinal modes have their shift for that direction. Here the interpolation may well make the lowest modes too soft."]}, "run_times": {"this_property": ["r²SCAN single point, 2 runs (14 atoms): 16 s (96 k-points) and 18 s (128 k-points) on 4 vCPUs (AMD EPYC).", "r²SCAN single point, 70 runs: from 9 s (14 atoms, 128 k-points) to 35 s (56 atoms, 24 k-points) on 16 vCPUs (AMD EPYC), summing to 23 min.", "r²SCAN DFPT permittivity and Born charges with their ground state (14 atoms, 48 k-points, further k-points of its own for the field's response): 14 s on 16 vCPUs (AMD EPYC).", "phonopy, phonon spectrum and thermal properties from given force constants (14 atoms): 4 s on 4 vCPUs (AMD EPYC).", "phonopy, phonon density of states from given force constants (14 atoms): 2 s on 4 vCPUs (AMD EPYC).", "phonopy, phonon dispersion from given force constants (14 atoms): 1 s on 4 vCPUs (AMD EPYC).", "Together these used 6.2 vCPU-hours."]}}